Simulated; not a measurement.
{"formula": "BaF2", "space_group": "Fm-3m", "property": "Seebeck coefficient against doping and temperature", "of": {"carriers": "electrons"}, "method": {"name": "Boltzmann equation at a constant relaxation time, on HSE06's bands with spin–orbit coupling, as our own script fitted them to its levels and r²SCAN's", "program": "The DFT code and BoltzTraP2 26.3.1"}, "notes": ["BoltzTraP2 interpolated the bands from 55 k-points that symmetry leaves distinct, and misses further points near the edges by about 3 meV.", "Each mass is that of one parabolic band with as many electrons and the same conductivity or Seebeck coefficient.", "While one sign of carrier conducts, the coefficient depends on how the relaxation time changes with energy, and not on its length. The second set of values has scattering in proportion to the density of states, which in doped crystals missed measurements by more, nearly always falling short, and sometimes had the wrong sign.", "Doping only moves the Fermi level in the static crystal's bands, which is crude at 10²¹ per cm³. Phonon drag and polarons are left out, and whether the crystal can be so doped or so heated isn't calculated.", "The remaining notes are on the crystal's structure and ground state.", "The gap of a halide in r²SCAN is typically 25 to 35% too narrow, by our tests."], "caution": "Some of these results are doubtful; see the notes after them.", "values": {"net_doping_per_cm3": [1e+18, 1e+19, 1e+20, 1e+21], "seebeck_coefficient_microvolt_per_K": {"300 K": [-403, -212, -68, null], "600 K": [-494, -298, -125, -79], "900 K": [-556, -360, -181, -112]}, "seebeck_coefficient_with_scattering_by_density_of_states_microvolt_per_K": {"300 K": [-354, -170, -44, null], "600 K": [-445, -251, -86, 59], "900 K": [-496, -299, -118, 33]}, "conductivity_over_relaxation_time_1e18_per_ohm_m_s": {"300 K": [0.056, 0.56, 5.4, null], "600 K": [0.055, 0.55, 5.3, 36], "900 K": [0.052, 0.52, 5.0, 34]}, "fermi_level_above_the_conduction_band_bottom_eV": {"300 K": [-0.06, 0.01, 0.15, null], "600 K": [-0.17, -0.04, 0.14, 0.48], "900 K": [-0.3, -0.12, 0.1, 0.44]}, "conductivity_mass_in_electron_masses": {"300 K": [0.5, 0.5, 0.52, null], "600 K": [0.51, 0.51, 0.53, 0.78], "900 K": [0.54, 0.54, 0.56, 0.83]}, "seebeck_mass_in_electron_masses": {"300 K": [0.49, 0.5, 0.5, null], "600 K": [0.5, 0.5, 0.51, 1.4], "900 K": [0.54, 0.54, 0.59, 1.4]}, "highest_power_factor_over_relaxation_time_1e10_W_per_m_K2_s": {"300 K": 6.3, "600 K": 22, "900 K": 42}, "doping_at_that_power_factor_per_cm3": {"300 K": 9e+20, "600 K": 1e+21, "900 K": 1e+21}, "seebeck_coefficient_at_that_power_factor_microvolt_per_K": {"300 K": -42, "600 K": -79, "900 K": -112}, "with_a_coefficient_of_at_least_100_microvolt_per_K": {"highest_power_factor_over_relaxation_time_1e10_W_per_m_K2_s": {"300 K": 2.9, "600 K": 8.3}, "doping_at_that_power_factor_per_cm3": {"300 K": 3e+19, "600 K": 1e+20}, "seebeck_coefficient_at_that_power_factor_microvolt_per_K": {"300 K": -129, "600 K": -125}}, "gap_of_these_bands_eV": 8.75}, "structure": {"cell": {"a": 6.194}, "sites": [["Ba", "4a", 0, 0, 0], ["F", "8c", 0.25, 0.25, 0.25]], "relaxed_in": "r²SCAN", "starting_structure": "a measured one from the Crystallography Open Database"}, "ground_state": {"method": "r²SCAN", "program": "dft", "energy_above_hull_meV_per_atom": 0, "magnetic_order": "none"}, "notes_on_the_results": {"notes": ["The bands are r²SCAN's, corrected by a fit to HSE06's own levels at 58 k-points. Near the edges the fit misses a point that is left out of it by about 1 meV, on average.", "The bands have a gap of 8.75 eV, against a gap of 7.40 eV in r²SCAN with spin–orbit coupling.", "Within 0.3 eV of their bottom, the conduction bands have minima at Γ (one valley).", "A null Seebeck coefficient at one doping is where the Fermi level would lie over 0.5 eV beyond the gap, which wasn't calculated.", "The highest power factor is sought among the dopings of 10¹⁷ to 10²¹ per cm³ that give the coefficient the carriers' own sign, and leave the Fermi level within 0.5 eV of the gap. At 300, 600 and 900 K it is still rising at one of those limits. At 300 and 600 K its coefficient is under 100 μV/K in size, so the carriers' own conduction of heat would leave a poor thermoelectric."], "on_the_method": {"known_error": "In our only tests with gaps over 1 eV in r²SCAN, on three oxides and TiCoSb, whose gaps reach 2.2 eV, it fell short of all 14 measured coefficients, typically by a third."}}, "run_times": {"this_property": ["r²SCAN+SOC single point with band energies, 4 runs (3 atoms, 6×6×6 k-mesh): from 6 s (bands at 10 k-points) to 11 s (bands at 50 k-points) on 4 vCPUs (AMD EPYC), summing to 30 s.", "Gaussian-process model of a hybrid's correction to the bands, 3 runs: 1 to 2 s each on 4 vCPUs (AMD EPYC), summing to 5 s.", "HSE06+SOC single point with band energies, 2 runs (3 atoms, 5×5×5 k-mesh, light settings): 20 s (bands at 28 k-points) and 27 s (bands at 20 k-points) on 16 vCPUs (AMD EPYC).", "BoltzTraP2, band interpolation and Boltzmann transport (3 atoms, 7 bands, 55 irreducible k-points): 13 s on 4 vCPUs (AMD EPYC).", "BoltzTraP2, band interpolation and search for valleys (3 atoms, 7 bands, 55 irreducible k-points): 3 s on 4 vCPUs (AMD EPYC).", "Together these used 16 vCPU-minutes."]}}